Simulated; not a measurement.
{"formula": "C10H14CuN2O6Se", "space_group": "P-1", "property": "orbital make-up of the electronic states", "method": {"name": "r²SCAN+rVV10, with Löwdin's projections of the states", "program": "our DFT code", "known_error": "In our tests on 61 crystals, our DFT code and VASP agreed within 0.05 eV on a centre and 1 point on a share nine times in ten, but another choice of orbitals often changes a share by 10 to 60% of itself, and typically moves a centre by 0.1 eV, or by 0.3 for an early metal's d and 0.7 for a metal's p."}, "notes": ["Our DFT code projects the states on free atoms' orbitals, made orthogonal by Löwdin's method, and our own script averages over energy, so counts and shares are approximate.", "A shell's centre is the mean energy of the middle 80% of its filled states, over all its element's atoms, and its marks are the means around their 10% and 90% points. Its count includes its share of the bonds, so a formally empty shell has one too.", "What a shell has below the lowest energy that is counted, as in the 2s bands of N, O and F, is left out, so its count can be short.", "Energies are from the valence-band top, and states are counted down to −12 eV. A shell may have gaps between its marks, so its centre is a mean and needn't be a level. Weight in a distant band can pull a mark far out, and the centre too.", "The shares of the highest filled and the lowest empty state are means over any states that are degenerate with them. Those within 0.3 eV can differ, since a flatter band nearby can outweigh that state.", "The rest of the states lies in shells that aren't named, such as most elements' outer s, or in no orbital, as between the atoms. Most metals' empty p shells aren't projected on, so their neighbours' counts and shares take in part of that weight.", "These states are calculated without spin–orbit coupling, which would split Se 4p.", "The remaining notes are on the crystal's structure and ground state.", "r²SCAN binds monovalent Cu in oxides too weakly against divalent Cu and the metal, by about 0.1 eV for each Cu atom in our test against measurement. So it makes Cu₂O unstable against CuO and Cu, though the real one is stable.", "Without a U, the gap in r²SCAN+rVV10 of a compound with moments on an open d shell can be several times too narrow.", "r²SCAN+rVV10 can choose the wrong magnetic order, or give one to a crystal that really has none."], "structure": {"cell": {"a": 7.731, "b": 8.586, "c": 10.277, "alpha": 72.36, "beta": 88.59, "gamma": 76.33}, "sites": [["N", "2i", 0.0507, 0.1885, 0.0615], ["N", "2i", 0.2884, 0.9116, 0.1712], ["H", "2i", 0.0383, 0.5882, 0.3246], ["H", "2i", 0.1406, 0.6207, 0.9045], ["H", "2i", 0.1866, 0.1387, 0.7591], ["H", "2i", 0.2054, 0.4627, 0.1548], ["H", "2i", 0.3027, 0.0042, 0.5573], ["H", "2i", 0.3398, 0.2673, 0.3283], ["H", "2i", 0.3323, 0.4525, 0.4813], ["H", "2i", 0.3608, 0.9061, 0.848], ["H", "2i", 0.3819, 0.1562, 0.5564], ["H", "2i", 0.3875, 0.4415, 0.7709], ["H", "2i", 0.4127, 0.7386, 0.3477], ["H", "2i", 0.4469, 0.0995, 0.3127], ["H", "2i", 0.4168, 0.3523, 0.0305], ["H", "2i", 0.5189, 0.3713, 0.4346], ["Cu", "2i", 0.1232, 0.0659, 0.2578], ["C", "2i", 0.0139, 0.6519, 0.2158], ["C", "2i", 0.0719, 0.6665, 0.9838], ["C", "2i", 0.1074, 0.5818, 0.1221], ["C", "2i", 0.1111, 0.1953, 0.8307], ["C", "2i", 0.1413, 0.1188, 0.9711], ["C", "2i", 0.273, 0.9604, 0.0334], ["C", "2i", 0.3767, 0.8661, 0.9585], ["C", "2i", 0.4074, 0.7707, 0.2374], ["C", "2i", 0.4829, 0.3291, 0.8305], ["C", "2i", 0.5006, 0.7199, 0.0279], ["O", "2i", 0.0832, 0.7931, 0.6916], ["O", "2i", 0.1933, 0.927, 0.4463], ["O", "2i", 0.2645, 0.5983, 0.5609], ["O", "2i", 0.3442, 0.1944, 0.2705], ["O", "2i", 0.3629, 0.0491, 0.6158], ["O", "2i", 0.3943, 0.3613, 0.4445], ["Se", "2i", 0.0927, 0.7682, 0.5329]], "relaxed_in": "r²SCAN+rVV10", "starting_structure": "a measured one from the Crystallography Open Database"}, "values": {"filled_shells": {"N 2p": {"electrons_per_atom": 3.4, "centre_eV": -5.14, "lower_mark_eV": -9.4, "upper_mark_eV": -2.0}, "H 1s": {"electrons_per_atom": 0.5, "centre_eV": -6.58, "lower_mark_eV": -9.3, "upper_mark_eV": -3.9}, "Cu 3d": {"electrons_per_atom": 9.2, "centre_eV": -2.04, "lower_mark_eV": -4.4, "upper_mark_eV": -0.5}, "C 2p": {"electrons_per_atom": 2.7, "centre_eV": -5.36, "lower_mark_eV": -9.4, "upper_mark_eV": -2.0}, "O 2p": {"electrons_per_atom": 5.0, "centre_eV": -3.56, "lower_mark_eV": -7.6, "upper_mark_eV": -1.0}, "Se 4p": {"electrons_per_atom": 2.2, "centre_eV": -4.95, "lower_mark_eV": -6.8, "upper_mark_eV": -1.3}}, "shares_within_0.3_eV_of_the_valence_band_top_percent": {"Cu 3d": 41, "O 2p": 36, "N 2p": 11, "C 2p": 3, "H 1s": 1, "Se 4p": 1, "the rest": 7}, "shares_within_0.3_eV_of_the_conduction_band_bottom_percent": {"C 2p": 33, "Cu 3d": 32, "N 2p": 17, "O 2p": 10, "H 1s": 1, "the rest": 6}, "shares_of_the_highest_filled_state_percent": {"O 2p": 39, "Cu 3d": 32, "N 2p": 17, "C 2p": 4, "H 1s": 1, "the rest": 8}, "shares_of_the_lowest_empty_state_percent": {"Cu 3d": 58, "O 2p": 18, "N 2p": 12, "C 2p": 2, "H 1s": 1, "Se 4p": 1, "the rest": 8}}, "ground_state": {"method": "r²SCAN+rVV10", "program": "our DFT code", "energy_above_hull_meV_per_atom": 225, "magnetic_order": "antiferromagnetic"}, "notes_on_the_results": {"notes": ["The remaining notes are on the crystal's structure and ground state.", "Its volume ends 7% smaller than in the measured structure from which it began. The calculation leaves out thermal and zero-point expansion."]}, "run_times": {"this_property": ["Our DFT code, r²SCAN+rVV10 single point with density of states (68 atoms, 48 k-points, 336-point k-mesh for the density of states, spin-polarised): 21 min on 16 vCPUs (Intel Xeon)."]}}